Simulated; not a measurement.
{"formula": "YbIrO3", "space_group": "Cmcm", "property": "band gap", "method": {"name": "HSE06, without phonons or spin–orbit coupling", "program": "dft", "known_error": "We have no test on such magnets, and in our tests on 44 magnetic insulators of 3d metals HSE06 missed the measured gap by 0.7 eV on average."}, "notes": ["The least direct gap is taken within one spin.", "HSE06's band edges were sought on its k-mesh, at points where the ground state's bands lie at or near their edges, and where its own levels pointed to a narrower gap. So a place that symmetry doesn't fix is usually taken from those bands, and is only rough.", "HSE06 with spin–orbit coupling isn't set up here for magnets.", "Spin–orbit coupling, which is left out, splits a partly filled f shell, and may change this gap markedly.", "Coordinates of k are in the reciprocal axes of the conventional cell.", "The remaining notes are on the crystal's structure and ground state.", "r²SCAN binds trivalent Yb too weakly, by about 0.6 eV for each Yb atom beyond its usual error, and divalent YbCl₂ by 0.4, in our tests against measurement. It also puts Yb's filled 4f levels too high, which narrows the gap of a compound of divalent Yb or closes it.", "r²SCAN can give a metal moments that are too large, or that the real one lacks, and can choose the wrong order."], "caution": "Some of these results are doubtful; see the notes after them.", "values": {"band_gap_eV": 1.78, "gap_type": "indirect", "valence_top_at": "near k = (0.55, 0, 0)", "conduction_bottom_at": "zone-boundary point k = (0, 1, 0)", "least_direct_gap_eV": 1.87, "least_direct_gap_at": "near k = (0.45, 0.83, 0)", "band_gap_with_spin_orbit_eV": null, "sizes_of_the_largest_moments_within_atomic_spheres_μB": {"Yb": 0.98}}, "structure": {"cell": {"a": 3.224, "b": 9.595, "c": 7.219}, "sites": [["Yb", "4c", 0, 0.2462, 0.25], ["Ir", "4a", 0, 0, 0], ["O", "4c", 0, 0.907, 0.25], ["O", "8f", 0, 0.3673, 0.5485]], "relaxed_in": "r²SCAN", "starting_structure": "a calculated one from the Open Quantum Materials Database"}, "ground_state": {"method": "r²SCAN", "program": "dft", "energy_above_hull_meV_per_atom": 93, "band_gap_eV": 0.0, "band_gap_with_spin_orbit_eV": 0.0, "magnetic_order": "ferromagnetic"}, "notes_on_the_results": {"notes": ["Both edges belong to the minority spin.", "HSE06 can hold up moments and open a false gap in a compound of a 4d or 5d metal that is really a metal, as many ruthenates and molybdates are.", "The structure was relaxed as a metal's, since r²SCAN leaves it no gap.", "The remaining notes are on the crystal's structure and ground state.", "With an open 4f shell on Yb, the crystal may really have a gap: in our tests r²SCAN left none in NaYbS₂, to which HSE06 gave 2.2 eV."]}, "run_times": {"this_property": ["HSE06 single point with band energies, 3 runs (10 atoms, 144 k-points, spin-polarised): from 3.4 min (bands at 9 k-points) to 14 min (bands at 15 k-points) on 16 vCPUs, summing to 22 min."]}}